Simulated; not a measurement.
{"formula": "Ba3(BO3)As", "space_group": "P6_3/mmc", "property": "Seebeck coefficient against doping and temperature", "of": {"carriers": "electrons"}, "method": {"name": "Boltzmann equation at a constant relaxation time, on r²SCAN's bands with spin–orbit coupling", "program": "The DFT code and BoltzTraP2 26.3.1", "known_error": "In our only tests with gaps over 1 eV in r²SCAN, on three oxides and TiCoSb, whose gaps reach 2.2 eV, it fell short of all 14 measured coefficients, typically by a third. Our checks add no k-points between the lines that a note describes, so a value can occasionally be off by several times what they show, above all where many bands cross near an edge, as in a supercell."}, "notes": ["Each mass is that of one parabolic band with as many electrons and the same conductivity or Seebeck coefficient.", "The values without an axis are for grains of all orientations side by side.", "While one sign of carrier conducts, the coefficient depends on how the relaxation time changes with energy, and not on its length. The second set of values has scattering in proportion to the density of states, which in doped crystals missed measurements by more, nearly always falling short, and sometimes had the wrong sign.", "Doping only moves the Fermi level in the static crystal's bands, which is crude at 10²¹ per cm³. Phonon drag and polarons are left out, and whether the crystal can be so doped or so heated isn't calculated.", "The remaining notes are on the crystal's structure and ground state.", "The gap in r²SCAN is typically 20 to 30% too narrow, by our tests."], "caution": "Some of these results are doubtful; see the notes after them.", "structure": {"cell": {"a": 5.534, "c": 13.914}, "sites": [["Ba", "2b", 0, 0, 0.25], ["Ba", "4f", "1/3", "2/3", 0.6021], ["B", "2c", "1/3", "2/3", 0.25], ["As", "2a", 0, 0, 0], ["O", "6h", 0.4782, 0.9564, 0.25]], "relaxed_in": "r²SCAN", "starting_structure": "a measured one from the Crystallography Open Database"}, "values": {"net_doping_per_cm3": [1e+18, 1e+19, 1e+20, 1e+21], "seebeck_coefficient_microvolt_per_K": {"300 K": [-576, -379, null, -76], "600 K": [-684, -487, -293, -132], "900 K": [-747, -549, -353, -172]}, "seebeck_coefficient_with_scattering_by_density_of_states_microvolt_per_K": {"300 K": [-514, -318, -138, null], "600 K": [-608, -410, -217, null], "900 K": [-673, -475, -280, -109]}, "seebeck_coefficient_by_axis_microvolt_per_K": {"a": {"300 K": [-578, -381, -195, -89], "600 K": [-702, -504, -312, -157], "900 K": [-772, -574, -378, -197]}, "c": {"300 K": [null, null, null, null], "600 K": [-672, -474, -280, null], "900 K": [-726, -528, -331, null]}}, "conductivity_over_relaxation_time_1e18_per_ohm_m_s": {"300 K": [0.026, 0.25, 2.5, null], "600 K": [0.021, 0.21, 2.1, null], "900 K": [0.017, 0.17, 1.7, 15]}, "conductivity_over_relaxation_time_by_axis_1e18_per_ohm_m_s": {"a": {"300 K": [0.015, 0.15, 1.4, 13], "600 K": [0.013, 0.13, 1.3, 12], "900 K": [0.012, 0.12, 1.2, 11]}, "c": {"300 K": [null, null, null, null], "600 K": [0.038, 0.38, 3.7, null], "900 K": [0.028, 0.28, 2.7, null]}}, "undoped_seebeck_coefficient_microvolt_per_K": {"900 K": 304}, "undoped_seebeck_coefficient_with_scattering_by_density_of_states_microvolt_per_K": {"900 K": 322}, "undoped_seebeck_coefficient_by_axis_microvolt_per_K": {"a": {"900 K": -502}, "c": {"900 K": 561}}, "undoped_conductivity_over_relaxation_time_1e18_per_ohm_m_s": {"900 K": 0.00022}, "undoped_conductivity_over_relaxation_time_by_axis_1e18_per_ohm_m_s": {"a": {"900 K": 8e-05}, "c": {"900 K": 0.0005}}, "undoped_carriers_of_each_sign_per_cm3": {"900 K": 4700000000000000.0}, "fermi_level_above_the_conduction_band_bottom_eV": {"300 K": [-0.1, -0.04, 0.03, 0.16], "600 K": [-0.28, -0.16, -0.03, 0.13], "900 K": [-0.48, -0.3, -0.12, 0.09]}, "conductivity_mass_in_electron_masses": {"300 K": [1.1, 1.1, 1.1, null], "600 K": [1.3, 1.3, 1.3, null], "900 K": [1.6, 1.6, 1.7, 1.9]}, "seebeck_mass_in_electron_masses": {"300 K": [1.9, 1.9, null, 2.6], "600 K": [2.2, 2.2, 2.2, 2.5], "900 K": [2.4, 2.4, 2.4, 2.5]}, "highest_power_factor_over_relaxation_time_1e10_W_per_m_K2_s": {"300 K": null, "600 K": null, "900 K": 43}, "doping_at_that_power_factor_per_cm3": {"300 K": null, "600 K": null, "900 K": 1e+21}, "seebeck_coefficient_at_that_power_factor_microvolt_per_K": {"300 K": null, "600 K": null, "900 K": -172}, "with_a_coefficient_of_at_least_100_microvolt_per_K": {"highest_power_factor_over_relaxation_time_1e10_W_per_m_K2_s": {"300 K": null}, "doping_at_that_power_factor_per_cm3": {"300 K": null}, "seebeck_coefficient_at_that_power_factor_microvolt_per_K": {"300 K": null}}, "gap_of_these_bands_eV": 1.82}, "ground_state": {"method": "r²SCAN", "program": "dft", "energy_above_hull_meV_per_atom": 0, "magnetic_order": "none"}, "notes_on_the_results": {"notes": ["The bands have a gap of 1.82 eV, against a gap of 1.82 eV without spin–orbit coupling.", "The sums count the calculated bands' states within 1.2 eV of the band edges, with BoltzTraP2's limit on the Fermi function's argument (fd._FD_XMAX) set to 60. For the second set, our script finds the mean squared velocity at each energy in bins of 0.005 meV, on up to eight randomly shifted k-meshes.", "BoltzTraP2 interpolated the bands from 406 k-points that symmetry leaves distinct, and misses further points near the edges by about 2 meV. The crystal's lattice planes lie up to 13.9 Å apart, so each k-point near a band edge was put on a line of 12 across the zone, at right angles to those planes. As a check, the sums were repeated with lines of half as many, and with a Fourier series that is smoother from one line to the next, each time with other random shifts. That changes the given tables of Seebeck coefficients and conductivities by 5% or less, with a coefficient's size taken as at least 86 μV/K and at most 500. Any that it changes by over 5%, or doesn't give, is null, as is an axis's coefficient wherever its conductivity is. So is any mass or power factor that rests on one, or itself changes by over 10%, or whose best doping isn't settled.", "The undoped values hang on the gap, and the coefficient above all on the assumption that electrons and holes have the same relaxation time. At 900 K they hold only for a perfect crystal, since a real one's defects can outnumber so few carriers. At 300 and 600 K so few carriers cross the gap that they aren't given.", "The highest power factor is sought among the dopings of 10¹⁷ to 10²¹ per cm³ that give the coefficient the carriers' own sign, and leave the Fermi level within 0.5 eV of the gap. At 900 K it is still rising at one of those limits."]}, "run_times": {"this_property": ["r²SCAN+SOC single point with band energies, 5 runs (16 atoms, 32 k-points): from 15 s (bands at 16 k-points) to 2.7 min (bands at 138 k-points) on 16 vCPUs, summing to 5.3 min.", "BoltzTraP2, band interpolation and Boltzmann transport, 3 runs (16 atoms, 12 bands): from 11 s to 14 s (both of those: 406 irreducible k-points) on 4 vCPUs (AMD EPYC), summing to 38 s.", "Together these used 87 vCPU-minutes."]}}